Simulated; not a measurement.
{"formula": "Cd2TeSe", "space_group": "P-4m2", "property": "point defect", "of": {"defect": "Se on Cd's site"}, "method": {"name": "r²SCAN+rVV10 supercell at one k-point, searched from several starting structures in PBEsol, corrected for its size, and set against HSE06's band edges", "program": "VASP 6.6.1, with our DFT code for the band edges and the permittivity, and pydefect 0.10.1 for the correction", "known_error": "This sort of defect wasn't checked systematically, but donors' levels deeper than 0.1 eV were 0.4 eV from measured ones on average, and anion vacancies' 0.6 eV; formation energies were 0.5 eV off for Schottky and Frenkel pairs, nearly all in halides, and a like calculation of neutral oxygen vacancies was 0.8 eV off."}, "notes": ["Charges from +4 to 0 were calculated, in a supercell of 48 atoms whose images lie 11.8 Å apart. There, at one mean-value k-point, away from Γ, VASP relaxed 19 defect structures with PBEsol, and then, with r²SCAN+rVV10, the best at each charge that the defect held. A relaxation stops, often at its first step in the second functional, once it is predicted to gain under 4 meV more in the first or 8 meV in the second, and that gain is counted. One that runs out of steps may have up to 50 meV left. The size correction (after Kumagai and Oba) uses a static permittivity of 10.3 to 10.4 by axis.", "The remaining notes are on the crystal's structure and ground state.", "Without spin–orbit coupling, a narrow gap in r²SCAN+rVV10 of a compound of Sb, Te, Hg or Tl can be too wide as well as too narrow.", "With spin–orbit coupling a gap in r²SCAN+rVV10 is usually too narrow, so it needn't be nearer the real one than the gap without."], "caution": "Some of these results are doubtful; see the notes after them.", "values": {"host_band_gap_eV": 1.35, "stable_charges": [1, 0], "further_charges_may_be_stable": true, "transition_levels": [{"charges": "+1/0", "above_valence_band_eV": 0.17, "below_conduction_band_eV": 1.19}], "formation_energy_with_fermi_level_at_valence_band_top_eV": {"+2": 1.71, "+1": 1.65, "0": 1.82}, "formation_energy_with_fermi_level_in_mid_gap_eV": 1.82, "growth_for_these_energies": {"favours_the_defect": "most", "chemical_potentials_from_elements_at_0_K_eV": {"Se": -0.42, "Cd": -1.03}, "in_equilibrium_with": ["the phases into which the crystal would decompose, in its place", "elemental Te", "solid CdSe from the Materials Project", "solid CdTe from the Materials Project"]}, "opposite_growth": {"chemical_potentials_from_elements_at_0_K_eV": {"Se": -1.45, "Cd": 0.0}, "in_equilibrium_with": ["the phases into which the crystal would decompose, in its place", "elemental Cd", "solid CdSe from the Materials Project"], "adds_to_formation_energy_eV": 2.07}, "unpaired_electrons": {"+1": 1, "0": 0}, "capture_of_a_carrier": {"charge_before": 1, "captures": "electron", "zero_phonon_line_eV": 1.19, "relaxation_energy_eV": 0.5, "mean_phonon_energy_meV": 15, "huang_rhys_factor": 32.9, "classical_barrier_to_nonradiative_capture_eV": 0.24, "emission_peak_if_radiative_eV": 0.69, "emission_width_at_300_K_eV": 0.38}}, "structure": {"cell": {"a": 4.47, "c": 6.284}, "sites": [["Cd", "2g", 0, 0.5, 0.2679], ["Te", "1a", 0, 0, 0], ["Se", "1c", 0.5, 0.5, 0.5]], "relaxed_in": "r²SCAN+rVV10", "starting_structure": "a calculated one from the Materials Project"}, "ground_state": {"method": "r²SCAN+rVV10", "program": "our DFT code", "energy_above_hull_meV_per_atom": 15, "magnetic_order": "none"}, "notes_on_the_results": {"notes": ["Aligned by the mean electrostatic potential, HSE06's valence-band top lies 0.23 eV below r²SCAN+rVV10's, and its conduction-band bottom 0.22 eV above r²SCAN+rVV10's, whose gap is 0.90 eV with the supercell's settings. These values leave out spin–orbit coupling, which narrows the ground state's gap by 0.22 eV. Unless it is said below, a deep level stays put while those edges move, so its depth changes by that edge's shift.", "At a charge of +1, with one unpaired electron and 60% of the atoms' spin on two Se, it has 1 Se at 2.62 Å and 2 Te at 2.71 Å, where Cd had 2 Se at 2.67 Å and 2 Te at 2.80 Å (of which 1 Se is now 3.24 Å away), and lies 0.6 Å off the site. At a charge of 0, it has 1 Se at 2.63 Å and 2 Te at 2.72 Å, where Cd had 2 Se at 2.67 Å and 2 Te at 2.80 Å (of which 1 Se is now 3.61 Å away), and lies 1.0 Å off the site.", "At a charge of +2 it or the atoms near it can rearrange, but the best such structure that was found misses being stable by 0.06 eV where it comes nearest: it has 2 Se at 2.69 Å and 2 Te at 2.72 Å, where Cd had 2 Se at 2.67 Å and 2 Te at 2.80 Å.", "These energies put the crystal 15 meV per atom above its competing phases of other formulas, which is within the functional's error, so it is taken as level with them, which narrows the chemical potentials' range or fixes them.", "At a charge of +1 the defect can capture an electron from the conduction-band bottom, which frees 1.19 eV. The atoms then move, by 5.3 amu^½ Å in mass-weighted distance, and give 0.50 eV to phonons, so the emission peaks at 0.69 eV. Of that relaxation, 0.07 eV is the correction for the cell's size, mostly for the ions' polarisation beyond it. The motion and its forces are only those within the cell. By the forces that set off that motion, the phonons' mean energy is 15 meV, and so the Huang–Rhys factor is 33. That makes the band 0.21 eV wide at half its height in the cold, and 0.38 eV at 300 K. The two states' parabolas cross 0.24 eV up, which is the classical barrier to capture without light. Any error in HSE06's gap passes into these energies. Stiff modes rule the phonons' mean energy, so the Huang–Rhys factor is a lower bound. In our tests in GaN, this method's emission peaks were 0.15 to 0.9 eV too low.", "No run was made at a negative charge, since the search stops where PBEsol shows no level of the defect's own for more electrons, so such a state isn't ruled out.", "The level (+1/0) lies inside r²SCAN's own valence band, and would leave the gap if it moved with that edge to HSE06's. Only the nearest neighbours are listed, so longer bonds may be left out."]}, "run_times": {"this_property": ["Our DFT code, r²SCAN single point, 2 runs (4 atoms): 7 s (72 k-points) and 9 s (294 k-points) on 4 vCPUs (AMD EPYC).", "Our DFT code, r²SCAN single point with band energies, 3 runs (4 atoms, 245 k-points): from 7 s (bands at 3 k-points) to 16 s (bands at 100 k-points) on 4 vCPUs (AMD EPYC), summing to 33 s.", "Our DFT code, HSE06 single point (4 atoms, 108 k-points): 19 s on 16 vCPUs (AMD EPYC).", "Our DFT code, r²SCAN DFPT Γ-point phonons, permittivity and Born charges with their ground state (4 atoms, 245 k-points, 1,296-point k-mesh for the density and further k-points of its own for the field's response): 25 s on 16 vCPUs (AMD EPYC).", "pydefect, finite-size charge corrections, 17 runs: 2 to 3 s each on 4 vCPUs (AMD EPYC), summing to 37 s.", "Its runs, timed or not, include those on the perfect crystal, and any on an element, but not those behind its hull of competing phases."]}}